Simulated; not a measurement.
{"defect": "a dangling bond on Ga, backed by three N", "passivant": "F", "place": "0.6 Å into the GaN from interface 1, GaN(1-100) under SiO₂", "stack": "SiO₂ on GaN(1-100)", "series": ["one dangling bond's passivants (at H161, a dangling bond on Ga, backed by three N) in a stack of SiO₂ on GaN(1-100), by the passivant", "F on the dangling bonds in a stack of SiO₂ on GaN(1-100)"], "model": "The clean cell has 269 atoms and is 12.7 × 10.4 Å in the plane. It repeats 13 Å of GaN and 12 Å of amorphous SiO₂, with no vacuum. In the plane the GaN has r²SCAN's lattice constant (a = 3.184 Å). The film is one small, fully bonded network of about 2.2 g/cm³, which stands in for the glass. Each face has seven Ga–O and seven N–Si bonds to the film. The cell is one of 48 networks that were annealed by switching bonds under a model of springs, with four H atoms on chosen sorts of site. The learned potential PET-MAD relaxed the lowest, and r²SCAN chose among eight for a low energy, a clean gap, a small field in the channel and a usual density. The cell was aged until 47 anneals and pushes with PET-MAD proposed nothing that r²SCAN put 0.01 eV lower. r²SCAN then relaxed its atoms and its period. A real interface has many local structures, and this is only one.", "method": "Plane-wave PAW DFT in our DFT code, with waves that fade out about a cutoff of 510 eV and end at 561, the one k-point (¼, ¼, ¼) and 0.01 eV of Gaussian smearing. The meta-GGA r²SCAN and the screened hybrid HSE06 each relaxed all the atoms, at a fixed lattice. The learned potential PET-MAD, which knows no charge, relaxed 12 starts of the bare defect and 40 with the passivant, and proposed their forms. Rough neutral single points, and then the relaxed states' orbitals, suggested which charges could be stable with the Fermi level between about -0.9 and 4.8 eV on HSE06's scale below. No charge past ±4 was tried, nor past ±2 in a cell that differs from the clean one only by an O atom or an added H. r²SCAN relaxed the likeliest forms, and any that were built by rule, with the charge +1, 0 or −1 when bare and +2, +1 or 0 with the passivant. In each charge that the passivated one held, it also relaxed any new form among the lowest two that another learned potential found from those forms and 32 or more distortions. For the passivated defect that search had two rounds, whose starts and forms are counted together, repeats included. The second had more and other distortions, and handed up to twice as many forms to r²SCAN. HSE06 relaxed the lowest of them, and further starts. Each charge's lowest state was then solved again with a free spin and a search for lower electronic states. A charge counts only if it stays at the defect, and its periodic images are removed by this study's own solution of Komsa and Pasquarello's model for layered dielectrics. The single points are only of the charges that HSE06 holds. So small a cell can't show a shallow level. A layer's band edges are calculated apart, in the same functional on a k-mesh, and lined up by the potential at its inner atoms. They are the bulk material's, and lack a thin layer's confinement, though a monolayer's are those of the lone sheet. A crystal's have r²SCAN's shift from spin–orbit coupling, which nothing else has, and a glass's lie in the tails of its bands. No energy has vibrations or temperature.", "known_errors": "Against 10 measured activation energies of H₂'s reaction with dangling bonds and of the H's loss, with zero-point terms, HSE06 was 0.35 eV off on average (16% of their size). That missed our marks, but beat predicting no change between like cases. The others' mean misses were: HISS 0.36 eV (17%), r²SCAN 0.39 eV (18%). At the Si and Ge of a channel, its barriers counted from H₂ in the gas were on average 0.33 eV too low (21%), and its energies to free an H atom 0.48 eV too high (18%). Some of the measured barriers count from H₂ dissolved in the oxide, which could move that first error by 0.1 eV (6%) either way. Those are all in Si, SiGe, SiC or SiO₂, and no other material's, passivant's or step's energy was checked. r²SCAN's anharmonic X–H stretches were on average 2.6% from 12 measured ones, some of them on free surfaces. That failed our check, as it did no better between like cases than predicting no change. Against 10 measured levels of dangling bonds at Si and SiC under SiO₂, HSE06 was 0.58 eV off on average (28% of the gap). That failed our check, as it did no better between like cases than predicting no change. On Si its +1/0 levels were on average 0.31 eV too low (28%), and its 0/−1 levels 0.13 eV too high (12%). On SiC those of a C adatom over a second-layer C, which may not be the measured centre, were 2.01 eV too high (62%). On the hollow site, which was tried afterwards, its +1/0 level was 0.43 eV too low (13%), and its 0/−1 level 0.92 eV too high (28%). Against 46 measured levels of main-group defects in bulk crystals, placed in the middle of such stacks' channels, HSE06 gave a value for 43, and was 0.13 eV off on average (7% of the gap). That missed our marks, but beat predicting no change between like cases. Against 24 measured levels of transition metals placed likewise, HSE06 was 0.18 eV off on average (13% of the gap). That passed our check. Against 9 measured levels in insulators, which are less surely assigned, HSE06 gave a value for 7, and was 0.54 eV off on average (8% of the insulator's calculated gap), mostly too low. That missed our marks, but beat predicting no change between like cases. Against 36 measured valence offsets at insulators, HSE06 was 0.73 eV off on average (36% of their size), mostly too low. That missed our marks, but beat predicting no change between like cases. HSE06's isotropic hyperfine couplings were a median of 22% from 9 measured ones. That missed our marks, but beat predicting no change between like cases. A 4×4 k-mesh moved r²SCAN's formation energies of seven defects by up to 0.03 eV (about 1%) in a stack on Si that is 12 Å wide, and a Si vacancy's by 0.18 eV (about 5%) in one of 11 Å. The search for forms had one round unless the method says two, and it can miss a lower one, above all in a glass. After one round, a harder search put some charge over 0.1 eV lower in r²SCAN in 18 of 70 random defects, by 0.55 eV on average (19% of those formation energies) and up to 1.3. After two, a third round did so in 8 of 50 others, by 0.47 eV on average (23% of those formation energies) and up to 1.0. A state with fewer than two unpaired electrons had our DFT code's light search for lower electronic states, and its standard one lowered none of 180 such states. In 139 defects, VASP's r²SCAN levels on the same structures differed by 0.02 eV on average (0.8% of the first layer's HSE06 gap). In 73 cases drawn at random, a wider search from another seed found a passivated form over 0.1 eV lower in r²SCAN for 21, by up to 3.44 eV (74% of its binding energy). In 69 cases, VASP's r²SCAN binding energy on the same structures differed by 0.03 eV on average (0.5%).", "notes": ["The stack was built round an H atom at this site, so a larger passivant may have less room than one that was there as the insulator grew.", "In each charge the search preferred forms in which the passivant stays as a cap on that atom. One with other bonds can be lower.", "The lone interstitial: In HSE06's charge −1 it brings the new bonds Ga85–F270, Ga86–F270 and Ga117–F270. Charge +3 and +2 is lower in part of the gap, with holes in a new bond between two of the stack's anions beside the F.", "Bare: At a level outside the gap of GaN, one of the two charges would in time give its carrier to those bands. It stays at the defect here, since this thin cell's gap is wider or its own atoms hold it.", "With the passivant: Other charges were tried only in r²SCAN, which gave none that HSE06 took up. This cell can't show a shallow level."], "conventions": "Edges, levels and orbitals count from each functional's own valence edge of GaN, where that layer comes nearest to the bare defect, though a lone interstitial inside that layer counts from the edge at its own place. A built-in field makes that edge vary with depth, which moves any energy that changes the charge. A binding energy is what it takes to remove the passivant, and a reaction energy is negative where passivation gives energy off. An energy at an edge or at mid-gap has the Fermi level there in GaN, and each defect in its lowest held charge. Atoms keep their numbers in the clean stack, added ones follow those, and z runs across the layers. Each near atom is at its periodic image nearest the defect, so a bond may cross the cell's edge. An IAO charge is an atom's charge in our DFT code's intrinsic atomic orbitals.", "band_edges_eV": {"HSE06": {"GaN": {"valence": 0.0, "conduction": 3.21}, "amorphous SiO₂": {"valence": -0.89, "conduction": 6.58}}, "HISS": {"GaN": {"valence": 0.0, "conduction": 4.06}, "amorphous SiO₂": {"valence": -1.15, "conduction": 7.39}}, "TASK": {"GaN": {"valence": 0.0, "conduction": 3.11}, "amorphous SiO₂": {"valence": -0.74, "conduction": 7.75}}, "r²SCAN": {"GaN": {"valence": 0.0, "conduction": 2.36}, "amorphous SiO₂": {"valence": -0.61, "conduction": 5.75}}, "G₀W₀ from HSE06, in the bulk crystal, on HSE06's scale, with no like correction to the defect's levels": {"known_error": "G₀W₀'s edges aren't shown to be better than the hybrids'. It has no vertex terms or vibrations, its gap of Si is 1.41 eV, or 26% over the 1.12 measured at room temperature, and a start from r²SCAN made seven crystals' gaps 6 to 15% narrower.", "GaN": {"valence": -0.8, "conduction": 3.11}}}, "binding_energy_eV": {"against a free F atom": {"with both in charge 0": {"HSE06": 5.04, "HISS": 5.24, "r²SCAN": 5.23}, "at the valence edge": {"HSE06": 2.19, "HISS": 1.96, "r²SCAN": 3.06}, "at mid-gap": {"HSE06": 3.8, "HISS": 3.98, "r²SCAN": 4.24}, "at the conduction edge": {"HSE06": 5.04, "HISS": 5.24, "r²SCAN": 5.23}}, "against interstitial F, as found at one place 5.2 Å into the GaN": {"at the valence edge, with that as the fluoride ion": {"HSE06": 3.34, "r²SCAN": 3.26}, "at mid-gap, with that as the fluoride ion": {"HSE06": 3.34, "r²SCAN": 3.26}, "at the conduction edge, with that as the fluoride ion": {"HSE06": 2.98, "r²SCAN": 3.07}, "at the valence edge, with that in its lowest charge, which in HSE06 is +3": {"HSE06": 0.02, "r²SCAN": 2.06}}}, "reaction_energy_at_mid-gap_eV": {"exchanging atoms with F₂ molecules": {"HSE06": -3.02, "HISS": -3.34, "r²SCAN": -3.39}, "from HF, giving off 1/2 H₂": {"HSE06": -0.12, "HISS": -0.3, "r²SCAN": -0.57}}, "effect on the gap of GaN": {"bare, it has a deep level in the gap; with the passivant, it is neutral across the gap": ["HSE06", "HISS", "r²SCAN"]}, "lowest_held_charges_as_the_Fermi_level_rises_through_that_gap": {"bare": {"HSE06": ["+1", "0"], "HISS": ["+1", "0"], "TASK": ["+1", "0"], "r²SCAN": ["+1", "0"]}, "passivated": {"HSE06": ["0"], "HISS": ["0"], "r²SCAN": ["0"]}}, "charge_transition_levels_eV": {"bare": {"+1/0": {"HSE06": 2.85, "HISS": 3.28, "TASK": 2.35, "r²SCAN": 2.17}, "0/−1": {"HSE06": 3.74, "HISS": 4.31, "TASK": 3.61, "r²SCAN": 3.12}}, "passivated": "No deep level was found."}, "agreement_of_the_functionals": {"spread_of_the_binding_energy_at_mid-gap": "0.44 eV, or 12% of HSE06's binding energy", "all_give_the_reaction_with_the_elements_one_sign": true, "all_give_one_effect_on_the_gap": true}, "bare_at_mid-gap_in_HSE06": [{"charge": "+1", "net_spin_moment_mu_B": 0, "atoms": [{"atom": "Ga149", "bonds_angstrom": {"N132": 1.862, "N139": 1.863, "N151": 1.883}, "bond_angles_degrees": [115.7, 116.4, 116.6], "iao_charge": 0.99, "iao_charge_in_the_clean_stack": 0.64}], "largest_move_of_a_host_atom_angstrom": {"within 5 Å": 0.35, "beyond": 0.14}, "localised_orbitals": [{"eV": 3.97, "spin": "both", "filling": 0.0, "share_on_the_near_atoms": 0.45, "largest_shares": {"Ga149": 0.25, "N132": 0.04, "N139": 0.04}}], "included_correction_for_periodic_images_eV": 0.13}], "passivated_in_HSE06": [{"charge": "0", "net_spin_moment_mu_B": 0, "atoms": [{"atom": "F270", "bonds_angstrom": {"Ga149": 1.753}, "iao_charge": -0.53}, {"atom": "Ga149", "bonds_angstrom": {"F270": 1.753, "N139": 1.926, "N132": 1.93, "N151": 1.943}, "bond_angles_degrees": [97.6, 104.9, 110.7, 110.9, 112.0, 120.0], "iao_charge": 1.0, "iao_charge_in_the_clean_stack": 0.64}], "new_bonds_angstrom": {"Ga149–F270": 1.75}, "largest_move_of_a_host_atom_angstrom": {"within 5 Å": 0.17, "beyond": 0.06}, "included_correction_for_periodic_images_eV": 0.0, "near_atoms_angstrom": {"F270": [-0.2, -0.21, 0.83], "Ga149": [0.2, 0.21, -0.83], "N132": [-1.39, -0.52, -1.66], "N151": [0.21, 2.15, -0.86], "N139": [1.79, -0.49, -1.65], "Si172": [0.15, 2.78, 0.8], "O244": [-1.24, 2.27, 1.42], "Ga145": [-2.95, 0.1, -0.68], "O222": [1.1, -1.57, 2.35], "O214": [1.53, 2.26, 1.43], "Ga131": [-1.33, -2.43, -1.36], "N155": [0.36, -3.07, -0.28], "O200": [-3.07, -0.82, 0.88], "Ga137": [1.83, -2.44, -1.53], "Si169": [0.92, -2.96, 1.52], "Ga129": [-1.38, 2.8, -1.74], "Ga133": [1.82, 2.78, -1.71], "Ga113": [-1.38, 0.14, -3.48], "Ga114": [1.81, 0.15, -3.48]}}], "charges_tried_and_not_held_with_the_passivant": {"r²SCAN": {"+2": "a hole lay in the stack's own filled states, wholly or in part", "+1": "a hole lay in the stack's own filled states, wholly or in part"}}, "run_times": ["r²SCAN relaxation in our DFT code, 46 runs (268 to 270 atoms): 61 to 686 s each on 16 vCPUs (AMD EPYC, AMD EPYC 9R45, Intel Xeon, Intel Xeon 6975P-C).", "search of the defect's forms with the learned potential PET-MAD, 5 runs (268 to 270 atoms): 134 to 493 s each on 16 vCPUs (AMD EPYC, Intel Xeon).", "r²SCAN single point with a search for lower states in our DFT code, 12 runs (268 to 270 atoms): 144 to 771 s each on 16 vCPUs (AMD EPYC, Intel Xeon, Intel Xeon 6975P-C).", "r²SCAN rough single points on the proposed forms in our DFT code, 10 runs (268 to 270 atoms): 25 to 286 s each on 16 vCPUs (AMD EPYC, AMD EPYC 9755, Intel Xeon, Intel Xeon 6975P-C).", "HSE06 relaxation in our DFT code, 2 runs (269 atoms): 459 to 675 s each on 16 vCPUs (AMD EPYC, Intel Xeon Platinum 8488C).", "HSE06 single point with a search for lower states in our DFT code, 4 runs (268 to 269 atoms): 39 to 48 s each on one H200.", "HSE06 relaxation in our DFT code, 3 runs (268 atoms): 18 to 22 s each on one H200.", "HISS single point with a search for lower states in our DFT code, 4 runs (268 to 269 atoms): 54 to 90 s each on one H200.", "TASK single point with a search for lower states in our DFT code, 4 runs (268 to 269 atoms): 142 to 377 s each on 16 vCPUs (AMD EPYC).", "relaxations with a learned potential, and not DFT, 9 runs (269 to 270 atoms): 6 to 15 s each on one shared H100.", "HSE06 single point with a search for lower states in our DFT code, 6 runs (269 to 270 atoms): 877 to 2,366 s each on 32 vCPUs (AMD EPYC, Intel Xeon).", "HISS single point with a search for lower states in our DFT code (269 atoms): 59 s on one H100.", "a search with a learned potential, with no result: 0 s on 4 vCPUs.", "relaxations with the learned potential PET-MAD, and not DFT (270 atoms): 467 s on 16 vCPUs (AMD EPYC).", "HSE06 relaxation in our DFT code, 7 runs (270 atoms): 16 to 29 s each on one H100.", "HSE06 relaxation in our DFT code (270 atoms): 1,992 s on 32 vCPUs (AMD EPYC).", "r²SCAN relaxation in our DFT code (269 atoms): 14 s on one H100."]}